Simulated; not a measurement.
{"formula": "Sm4Pd4Si3", "space_group": "C2/c", "property": "electric field gradients and quadrupole couplings", "method": {"name": "r²SCAN", "program": "our DFT code", "known_error": "In our tests on 74 crystals, 83 quadrupole couplings of various elements lay typically 10% from the measured ones, and within 25% four times in five, though small ones can be far off."}, "notes": ["The gradients are for atoms at rest. Vzz is the tensor's principal value of largest size. A coupling is the size of eQVzz/h, for the isotope's tabulated quadrupole moment Q (Stone, IAEA, INDC(NDS)-0833, 2021). A site's number counts its element's sites in the structure's order.", "In our tests on five metals of lanthanides with 4f in the core, each relaxed in both codes, our DFT code's and VASP's gradients at atoms other than the lanthanide and Pt differed by up to a quarter, and small ones and their asymmetries by more.", "Any hyperfine field from the 4f moments of Sm is left out.", "The remaining notes are on the crystal's structure and ground state.", "Sm is calculated as trivalent, with its 4f electrons held in the core, so their moment and levels are left out. Its PAW file is pslibrary's, regenerated with an added f projector that was set by agreement with VASP."], "caution": "Some of these results are doubtful; see the notes after them.", "structure": {"cell": {"a": 21.11, "b": 5.552, "c": 7.964, "beta": 108.95}, "sites": [["Sm", "8f", 0.0674, 0.1355, 0.1666], ["Sm", "8f", 0.1701, 0.3768, 0.8933], ["Pd", "8f", 0.0661, 0.3692, 0.5144], ["Pd", "8f", 0.2238, 0.1381, 0.3004], ["Si", "4e", 0, 0.6574, 0.25], ["Si", "8f", 0.1714, 0.1233, 0.5479]], "relaxed_in": "r²SCAN", "starting_structure": "a calculated one from the Materials Project"}, "values": {"sites": {"Sm1": {"Vzz_1e21_V_per_m2": null}, "Sm2": {"Vzz_1e21_V_per_m2": null}, "Pd1": {"Vzz_1e21_V_per_m2": 17.1, "asymmetry": 0.13, "Vzz_axis": "at 86° to its shortest bond (to Si)", "isotope": "105Pd", "quadrupole_coupling_size_MHz": 273, "highest_NQR_line_MHz": 81.7}, "Pd2": {"Vzz_1e21_V_per_m2": 8.54, "asymmetry": 0.34, "Vzz_axis": "at 86° to its shortest bond (to Si)", "isotope": "105Pd", "quadrupole_coupling_size_MHz": 136, "highest_NQR_line_MHz": 40.0}, "Si1": {"Vzz_1e21_V_per_m2": -0.84, "asymmetry": 0.93}, "Si2": {"Vzz_1e21_V_per_m2": -1.56, "asymmetry": 0.93}}}, "ground_state": {"method": "r²SCAN", "program": "our DFT code", "energy_above_hull_meV_per_atom": 49, "magnetic_order_without_4f_moments": "none"}, "notes_on_the_results": {"notes": ["In 10²¹ V/m², Vzz comes out as +8.83 (asymmetry 0.80) at Sm1 and +11.4 (asymmetry 0.94) at Sm2. That isn't given as a value, since the 4f electrons are frozen as a round shell, which leaves out their own gradient.", "By Löwdin's projections, Pd1's d orbitals hold 9.27 electrons, and dxy + dx²−y² − (dxz + dyz)/2 − dz² is −0.03, with z along the axis of Vzz; Pd2's d orbitals hold 9.25 electrons, and dxy + dx²−y² − (dxz + dyz)/2 − dz² is −0.07, with z along the axis of Vzz. These counts move charge from anions to cations, so they compare only between sites with like neighbours, and to about 0.03 electron. A positive imbalance makes Vzz more positive, but uneven p orbitals, which aren't counted, often outweigh it.", "The gradient at Pd1 and Pd2 is what is left of large parts that cancel. In our repeats of gradients over 0.3 × 10²¹ V/m² that passed our other checks, our DFT code's and VASP's sizes differed by over a quarter at 3 of 36 sites of Pd and 12 of 55 of Pt.", "At Si1 and Si2, a coarser mesh of k-points may change the gradient by up to a quarter, or by 0.04 × 10²¹ V/m² where it is small.", "Where the asymmetry is near 1, Vzz's sign and axis say little."]}, "run_times": {"this_property": ["Our DFT code, r²SCAN single point with electric field gradients, 2 runs (22 atoms): 49 s (480 k-points) and 52 s (200 k-points) on 16 vCPUs.", "Our DFT code, r²SCAN single point (22 atoms, 200 k-points): 41 s on 16 vCPUs (Intel Xeon).", "Together these used 38 vCPU-minutes."]}}